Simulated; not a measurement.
{"formula": "Ba8IrPdAu2", "space_group": "P2/m", "property": "Bader charges", "method": {"name": "r²SCAN, with Bader's analysis of the density", "program": "our DFT code", "known_error": "In our tests on over 100 crystals, our DFT code's and VASP's mean charges of an element differed by 0.01 e in the median, and by about 0.3 e at most, in perchlorates, where our DFT code's match a calculation with all the electrons."}, "notes": ["A Bader charge is not an oxidation state: in a salt it's usually smaller, and in an alloy it also counts how the atoms share the space.", "Our own script averages the atoms' charges, and gives any maximum of the density on a bond between two like atoms of a non-metal or metalloid to those atoms.", "Electrons between the atoms, as in an electride, count as an atom's unless the density has a maximum there.", "The values leave out spin–orbit coupling."], "values": {"mean_charges_e": {"Ba": 0.91, "Ir": -2.17, "Pd": -1.76, "Au": -1.69}, "mean_basin_volumes_Å3": {"Ba": 43.0, "Ir": 49.0, "Pd": 49.2, "Au": 54.1}}, "structure": {"cell": {"a": 7.6, "b": 9.44, "c": 7.677, "beta": 90.55}, "sites": [["Ba", "2m", 0.2707, 0, 0.2963], ["Ba", "2n", 0.2807, 0.5, 0.3064], ["Ba", "4o", 0.2035, 0.2401, 0.8199], ["Ir", "1a", 0, 0, 0], ["Pd", "1b", 0, 0.5, 0], ["Au", "2l", 0.5, 0.2477, 0.5]], "relaxed_in": "r²SCAN", "starting_structure": "a calculated one from the Alexandria database"}, "ground_state": {"method": "r²SCAN", "program": "our DFT code", "energy_above_hull_meV_per_atom": 0, "magnetic_order": "none"}, "run_times": {"this_property": ["Our DFT code, r²SCAN single point with Bader charges (12 atoms, 160 k-points): 24 s on 16 vCPUs (AMD EPYC)."]}}